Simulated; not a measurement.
{"formula": "Ti2NbSi", "space_group": "P4/mmm", "property": "orbital make-up of the electronic states", "method": {"name": "r²SCAN, with Löwdin's projections of the states", "program": "our DFT code", "known_error": "In our tests on 61 crystals, our DFT code and VASP agreed within 0.05 eV on a centre and 1 point on a share nine times in ten, but another choice of orbitals often changes a share by 10 to 60% of itself, and typically moves a centre by 0.1 eV, or by 0.3 for an early metal's d and 0.7 for a metal's p."}, "notes": ["Our DFT code projects the states on free atoms' orbitals, made orthogonal by Löwdin's method, and our own script averages over energy, so counts and shares are approximate.", "A shell's centre is the mean energy of the middle 80% of its filled states, over all its element's atoms, and its marks are the means around their 10% and 90% points. Its count includes its share of the bonds, so a formally empty shell has one too.", "Energies are from the Fermi level, and states are counted down to −17 eV. A shell may have gaps between its marks, so its centre is a mean and needn't be a level. Weight in a distant band can pull a mark far out, and the centre too.", "Densities of states are of both spins, and are converged to about 5%, except beside narrow peaks and in dips. Those at the Fermi level are averaged over about 0.1 eV, so beside a steep edge they take in its tail.", "The rest of the states lies in shells that aren't named, such as most elements' outer s, or in no orbital, as between the atoms. Most metals' empty p shells aren't projected on, so their neighbours' counts and shares take in part of that weight."], "structure": {"cell": {"a": 4.23, "c": 3.509}, "sites": [["Ti", "2e", 0, 0.5, 0.5], ["Nb", "1a", 0, 0, 0], ["Si", "1c", 0.5, 0.5, 0]], "relaxed_in": "r²SCAN", "starting_structure": "a calculated one from the Alexandria database"}, "values": {"filled_shells": {"Ti 3d": {"electrons_per_atom": 2.9, "centre_eV": -1.51, "lower_mark_eV": -4.0, "upper_mark_eV": -0.3}, "Nb 4d": {"electrons_per_atom": 4.6, "centre_eV": -1.64, "lower_mark_eV": -4.0, "upper_mark_eV": -0.4}, "Si 3p": {"electrons_per_atom": 3.2, "centre_eV": -3.17, "lower_mark_eV": -4.7, "upper_mark_eV": -1.2}}, "states_at_the_fermi_level_per_eV_per_atom": 0.65, "mean_states_per_eV_per_atom_in_ranges_from_the_fermi_level": {"−1.5 to 0 eV": 1.11, "−0.3 to 0 eV": 0.93, "0 to 0.3 eV": 0.54, "0 to 1.5 eV": 0.67}, "shares_at_the_fermi_level_percent": {"Ti 3d": 59, "Nb 4d": 27, "Si 3p": 5, "the rest": 9}, "states_at_the_fermi_level_per_eV_per_atom_of_its_element": {"Ti 3d": 0.77, "Nb 4d": 0.71, "Si 3p": 0.12}}, "ground_state": {"method": "r²SCAN", "program": "our DFT code", "energy_above_hull_meV_per_atom": 74, "magnetic_order": "none"}, "notes_on_the_results": {"notes": ["Within 1.5 eV of the Fermi level the density of states, per eV and atom and averaged over about 0.1 eV, is highest (1.40) at −0.85 eV. It stays above half of that from −1.93 to −0.03 eV, which reaches beyond those 1.5 eV. Within 1.5 eV of the Fermi level it is lowest (0.40) at +0.40 eV.", "The remaining notes are on the crystal's structure and ground state.", "Another structure of this formula, one from Alexandria in space group Cmcm, lies 48 meV per atom below the crystal."]}, "run_times": {"this_property": ["Our DFT code, r²SCAN single point with density of states (4 atoms, 810 k-points, 4,864-point k-mesh for the density of states): 11 s on 4 vCPUs (AMD EPYC)."]}}